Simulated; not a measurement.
{"material": "amorphous Zr₅₂Al₂₄Si₁₉Hf₅ oxynitride with 36% N", "nominal_atomic_percent": {"Al": 9.25, "Hf": 1.93, "N": 22.12, "O": 39.32, "Si": 7.33, "Zr": 20.05}, "how_its_cells_were_made": "The learned potential PET-MAD-S 1.6 cooled 6 melts of about 100 atoms (starting temperature 3600 to 4200 K) at 79 to 93 K/ps, with its pressure corrected to DFT's, to 45% of their starting temperature, and then to 300 K in a few ps. VASP, in r²SCAN+rVV10 without spin, then relaxed each glass's atoms and volume at 0 K. Springs kept the hot anions from pairing. So fast a quench leaves more disorder than a real glass has, and the composition may really crystallise or unmix.", "cell": "Number 6 of 6. One cell's values scatter about the glass's.", "atoms_in_the_cell": {"Al": 9, "Hf": 2, "N": 23, "O": 39, "Si": 8, "Zr": 20}, "structure": {"method": "A learned potential's quench, last relaxed in r²SCAN+rVV10 by our DFT code.", "cubic_cell_side_angstrom": 10.681, "positions_angstrom": {"Al": [[2.75, 8.86, 3.07], [1.62, 2.91, 0.44], [8.67, 6.92, 1.13], [9.37, 2.39, 3.53], [9.9, 9.67, 7.04], [7.87, 2.97, 8.19], [3.41, 3.74, 2.47], [9.87, 7.23, 9.12], [1.06, 7.1, 6.36]], "Hf": [[0.35, 4.63, 8.03], [6.91, 0.99, 5.6]], "N": [[3.29, 9.4, 4.8], [1.13, 1.09, 0.5], [3.52, 10.36, 2.04], [8.26, 2.88, 2.14], [1.23, 9.26, 9.89], [6.22, 9.58, 8.88], [5.73, 8.16, 5.32], [2.91, 6.73, 6.32], [5.78, 1.47, 1.36], [8.91, 1.16, 0.21], [1.96, 3.52, 6.91], [10.28, 7.15, 0.26], [8.11, 5.19, 0.83], [0.21, 5.37, 6.19], [0.85, 6.73, 8.41], [9.09, 7.11, 2.91], [5.69, 0.09, 3.85], [6.98, 1.38, 8.0], [7.47, 5.18, 4.56], [8.95, 8.63, 8.35], [1.11, 8.98, 7.14], [1.85, 8.03, 1.51], [10.14, 9.63, 1.44]], "O": [[0.34, 4.21, 0.32], [5.23, 10.59, 6.33], [7.39, 7.46, 10.55], [6.32, 2.9, 5.51], [9.58, 3.18, 8.61], [3.27, 7.98, 8.91], [8.02, 10.18, 6.56], [9.11, 5.67, 8.86], [7.2, 3.47, 9.79], [3.84, 7.39, 3.03], [5.18, 4.25, 2.01], [3.8, 2.04, 3.1], [10.34, 1.23, 2.61], [6.28, 6.62, 2.44], [1.59, 1.68, 4.71], [4.98, 8.24, 0.36], [8.04, 9.52, 3.35], [2.91, 5.32, 1.45], [10.04, 3.59, 4.53], [6.14, 6.87, 8.17], [7.31, 4.42, 7.36], [7.24, 9.88, 0.54], [1.75, 2.71, 9.28], [3.57, 0.21, 9.75], [8.21, 1.27, 4.18], [2.7, 0.63, 7.39], [4.39, 2.61, 8.66], [5.28, 5.29, 10.31], [10.16, 0.38, 8.23], [3.25, 4.6, 4.09], [1.66, 3.15, 2.34], [0.66, 5.43, 3.38], [1.29, 9.92, 3.47], [0.31, 7.62, 4.81], [3.14, 4.86, 8.8], [3.39, 2.99, 0.61], [8.41, 7.49, 5.62], [10.35, 10.2, 5.39], [5.21, 5.29, 6.18]], "Si": [[0.46, 8.58, 0.63], [1.66, 8.21, 8.56], [4.75, 0.79, 2.58], [6.61, 4.46, 5.86], [2.93, 3.33, 8.26], [6.41, 8.78, 10.38], [10.28, 0.58, 1.05], [4.92, 9.64, 4.97]], "Zr": [[10.06, 9.08, 3.65], [4.11, 6.35, 7.93], [7.18, 5.6, 9.44], [7.25, 7.73, 3.89], [4.92, 0.54, 8.22], [0.99, 5.91, 1.56], [8.17, 0.0, 9.13], [1.89, 1.11, 2.75], [3.21, 9.36, 0.24], [4.09, 6.4, 4.81], [7.2, 8.35, 7.08], [5.23, 3.07, 0.07], [7.14, 4.56, 2.59], [9.66, 5.82, 4.6], [1.43, 3.81, 4.97], [1.36, 0.59, 8.98], [9.07, 3.43, 0.23], [4.63, 6.37, 1.33], [7.56, 0.66, 2.07], [1.77, 10.45, 5.68]]}}, "density": {"method": "The volume that VASP's r²SCAN+rVV10 gave after the learned potential's quench.", "known_error": "It was 4% from the measured density (root mean square) in 45 oxide glasses and dense films.", "g_per_cm3": 4.9}, "thermal_conductivity": {"method": "Calculated by the harmonic theory of Allen and Feldman, in r²SCAN+rVV10 without spin, by our plane-wave PAW DFT code. That relaxed the cell's atoms again at its volume, to 0.003 eV/Å, and found its force constants by perturbation theory, at 500 eV and Γ. They were interpolated to 4×4×4 wavevectors, with the long-ranged forces of the Born charges. A mode's diffusivity sums its couplings to the others by the heat flux, and we gave that sum's delta function a Gaussian's standard deviation of 1.3 meV, which is four spacings of the lower half of the modes. The modes have Bose–Einstein statistics, and the structure is frozen at every temperature. Anharmonicity, the long free paths of sound waves, any electrons' heat and a film's interfaces are left out.", "known_error": "It usually reads low, and it failed its check on films. For about 55 bulk oxide glasses at room temperature, it gave a median 0.8 of the measured value, and 0.65 to 1.1 for eight in ten. About a quarter of those were measured as diffusivities, which we multiplied by our own heat capacities. For 19 oxide and nitride films the median was 0.8 too, but that range was 0.5 to 1.6, and it predicted the changes between one laboratory's films no better than assuming none. In–Zn and In–Ga–Zn oxides read 0.45 to 0.75, and no oxide of Hf or Zr could be checked. Other temperatures are nearly unchecked, and the cold values can be much lower still, as Si₃N₄'s was at 100 K.", "at_300_k_w_per_m_k": 0.941, "along_x_y_and_z_at_300_k_w_per_m_k": [0.917, 0.978, 0.928], "by_temperature_w_per_m_k": {"100 K": 0.427, "150 K": 0.619, "200 K": 0.761, "250 K": 0.865, "300 K": 0.941, "400 K": 1.04, "500 K": 1.09, "600 K": 1.13}}, "dielectric_response": {"method": "Perturbation theory in r²SCAN+rVV10 by our DFT code, on a shifted 2×2×2 mesh, with the ions' part from the harmonic modes at Γ. One soft mode can dominate that part in a cell.", "known_error": "These weren't themselves checked against measurements. In 356 oxide cells both constants were a median 2% above those of a method in VASP, whose static constant erred by about 25% against measured oxides. That one was 1.6 to 1.8 times too high for five of nine films with much La or Zr, and only 0.4 to 0.6 of the four highest measured constants, those of Nb₂O₅, SrTa₂O₆, LaLuO₃ and a bismuth borate.", "electronic_dielectric_constant": 4.89, "static_dielectric_constant": 19.1, "mean_born_charges_e": {"Al": 2.92, "Hf": 4.88, "N": -2.84, "O": -2.47, "Si": 3.4, "Zr": 4.93}}, "run_times": ["r²SCAN+rVV10 relaxation, perturbation theory with a field and Allen–Feldman sums in our DFT code (101 atoms): 592 s on 16 vCPUs (AMD EPYC)."]}